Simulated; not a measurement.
{"material": "amorphous Sb₁₁Ge₆Se₇₃Te₁₀", "family": "infrared chalcogenide glasses", "design": {"base": "Se", "second": "Te", "second_percent": 10, "third": "Sb", "third_percent": 11, "fourth": "Ge", "fourth_percent": 6}, "nominal_atomic_percent": {"Ge": 6.0, "Sb": 11.0, "Se": 73.0, "Te": 10.0}, "method": "One cell of this glass, which learned potentials quenched from the melt and DFT then relaxed. One cell's values scatter about the glass's. The melts were cooled under a load, which was chosen to bring six trial glasses near their measured densities. So fast a quench leaves more disorder than a real glass has, and the composition may really crystallise or unmix. The cells were relaxed in r²SCAN+rVV10 at one k-point, without spin, first by VASP and then more tightly by our DFT code, which moved this cell's atoms by up to 0.14 Å. The density, the neighbours, the spectrum and HSE06's levels are our DFT code's, of the cells as it left them. The moduli, the formation energy and any dielectric constant are VASP's, of the cells as VASP had left them. A cell counts as relaxed if no force is over 0.15 eV/Å. A learned potential proposes how the ions follow a strain or a field, and directions in which it slides are pinned. That can leave one cell's modulus a fifth too high. The moduli are Voigt's averages, an upper bound. Neighbours are counted within 0.4 Å of the sum of their covalent radii but not across four-membered rings, and their means are over the atoms. The mean bond length averages each kind of bond's median. The formation energy is from the elements' crystals and molecules, whose runs had their own cutoff and k-meshes, with no correction. The electrons' responses are plain r²SCAN's. The spectrum is our DFT code's, of independent electrons on a 2×2×2 mesh, with the empty bands raised by HSE06's shift. Tauc's line is fitted where α is 100,000 to 400,000 per cm. The index is at 1550 nm, from that spectrum alone. The index leaves out the defects' absorption, below the Tauc gap or under 0.25 eV in r²SCAN. From that cut up to the foot of the range of Tauc's fit, or to 0.2 eV above the cut if that is higher, ε₂ is capped by a curve of Tauc's form, (1 − cut/E)², which is scaled to meet the spectrum there, so that ε₂ falls to zero with no step. That shape is a choice. The cut, and the share of ε₂ that the cap keeps, are the whole glass's. A nearly gapless cell's index can be a fifth from the others'.", "check_against_measurements": {"summary": "Against measurements on chalcogenide films and glasses, this method's mean error, and its root-mean-square error in a change, were: density 3% low and 4% (32 cases, and 1 with no value); Young's modulus 14% low and 20% (32 cases); index 7% high and 11% (18 cases); dielectric constant κ 4% high and 24% (8 cases, and 2 with no value); Tauc gap 22% low and 29% (27 cases). Over amorphous materials of all sorts, they were 1% high and 2% for 50 bond lengths, and 1% high and 13% for 53 coordination numbers. Between like materials the Tauc gap did no better than predicting no change. There were too few cases to judge dielectric constant κ. No formation energy or thermal conductivity was compared. The check didn't have the cap on the spectrum, or our DFT code's relaxation, spectra and levels, so the errors with those are untested.", "properties": {"density": {"bar": "met", "least_change_taken_as_resolved": "10%"}, "Young's modulus": {"bar": "missed, with an error in a change of 20%, against a bar of 13% and 44% for predicting no change", "least_change_taken_as_resolved": "22%"}, "refractive index": {"bar": "missed, with an error in a change of 11%, against a bar of 3.5% and 22% for predicting no change", "least_change_taken_as_resolved": "13%"}, "mean bond length": {"bar": "missed, with an error in a change of 2.7% among films, against a bar of 2% and 22% for predicting no change", "least_change_taken_as_resolved": "4%"}, "mean coordination number": {"bar": "missed, with an error in a change of 13% (15% among films), against a bar of 10% and 69% for predicting no change", "least_change_taken_as_resolved": "17%"}}, "failed": {"Tauc gap, between like materials": "an error in a change of 29%, against a bar of 9% and 24% for predicting no change"}}, "atoms_in_the_cell": {"Ge": 6, "Sb": 10, "Se": 72, "Te": 10}, "density_g_per_cm3": 4.716, "youngs_modulus_gpa": null, "mean_coordination": 2.306, "mean_bond_length_angstrom": 2.48, "formation_energy_ev_per_atom": -0.025, "refractive_index": 2.978, "tauc_gap_ev": 1.244, "bulk_modulus_gpa": null, "shear_modulus_gpa": null, "hse06_gap_between_levels_at_gamma_ev": 0.396, "failures": ["It gave no response to a field. As VASP had left it, its gap in r²SCAN is under 0.25 eV, which is too narrow for a finite field."], "structure_from_the_learned_potential": {"cubic_cell_side_angstrom": 14.414, "positions_angstrom": {"Ge": [[11.065, 8.391, 1.185], [6.436, 7.552, 8.47], [6.654, 2.551, 3.737], [9.584, 0.454, 3.185], [6.332, 2.161, 11.503], [14.324, 0.603, 10.4]], "Sb": [[0.138, 11.428, 10.831], [4.09, 5.135, 8.309], [10.991, 3.027, 5.339], [3.512, 2.892, 2.306], [13.558, 5.544, 1.068], [2.538, 1.999, 13.162], [4.024, 9.652, 7.015], [0.075, 1.299, 6.755], [2.626, 6.849, 13.476], [12.894, 1.24, 13.82]], "Se": [[13.658, 4.859, 3.576], [8.028, 1.878, 13.146], [2.044, 9.578, 11.338], [4.678, 9.362, 2.217], [1.715, 6.035, 1.319], [11.282, 6.174, 8.851], [2.026, 0.508, 1.024], [7.683, 13.372, 3.462], [12.77, 9.988, 4.917], [7.337, 9.036, 13.887], [9.814, 6.294, 1.33], [5.155, 0.921, 2.85], [9.014, 12.788, 9.164], [9.765, 10.291, 1.826], [11.072, 14.277, 1.54], [8.72, 2.605, 2.579], [10.978, 6.563, 5.134], [10.413, 0.04, 10.149], [1.832, 10.182, 4.058], [11.116, 9.856, 9.658], [12.441, 10.762, 13.303], [13.384, 13.368, 8.939], [0.187, 6.691, 8.738], [4.423, 0.817, 11.563], [4.058, 0.672, 7.748], [13.621, 12.344, 1.625], [6.041, 4.538, 11.33], [13.25, 8.116, 1.948], [3.782, 11.162, 9.191], [1.342, 1.922, 8.987], [9.148, 5.542, 9.632], [13.371, 9.604, 9.262], [0.441, 9.498, 5.843], [11.092, 8.814, 13.229], [10.358, 11.355, 7.949], [8.134, 6.956, 2.819], [12.671, 12.311, 5.252], [4.326, 7.555, 9.527], [2.826, 6.115, 6.252], [6.587, 9.846, 11.848], [3.612, 9.371, 0.116], [6.579, 9.445, 7.018], [0.88, 14.001, 12.26], [3.37, 8.234, 3.766], [0.289, 2.872, 0.349], [12.797, 2.67, 3.479], [0.574, 8.271, 12.69], [6.422, 5.522, 7.269], [5.695, 12.52, 9.308], [10.994, 12.483, 12.66], [12.627, 3.002, 7.412], [4.359, 3.507, 14.357], [1.602, 2.762, 5.313], [3.071, 12.794, 1.392], [11.169, 3.222, 14.398], [6.612, 12.857, 14.197], [12.646, 2.044, 11.254], [0.757, 5.222, 6.904], [12.871, 6.027, 12.163], [1.299, 12.47, 8.724], [2.158, 4.672, 11.564], [10.493, 0.504, 5.423], [7.034, 2.315, 6.036], [8.208, 7.644, 10.073], [11.016, 4.572, 12.488], [7.14, 1.498, 9.301], [10.905, 7.739, 7.156], [5.377, 4.526, 3.402], [8.843, 11.946, 4.946], [9.383, 2.057, 9.22], [8.683, 9.846, 3.892], [8.741, 5.911, 4.835]], "Te": [[4.273, 2.65, 6.13], [4.03, 11.948, 5.336], [1.294, 11.165, 0.502], [8.333, 13.83, 12.538], [6.004, 6.918, 0.104], [0.218, 13.069, 3.829], [5.877, 13.5, 6.798], [7.67, 5.214, 13.199], [14.354, 4.678, 10.407], [5.106, 11.898, 12.436]]}}, "structure_relaxed_by_dft": {"cubic_cell_side_angstrom": 14.476, "positions_angstrom": {"Ge": [[11.169, 8.556, 0.935], [6.545, 7.665, 8.545], [6.827, 2.441, 3.592], [9.667, 0.205, 3.414], [6.257, 2.296, 11.531], [0.003, 0.593, 10.503]], "Sb": [[0.187, 11.47, 10.857], [4.225, 5.242, 8.211], [11.158, 2.865, 5.475], [3.695, 2.887, 2.344], [13.506, 5.684, 1.017], [2.471, 1.919, 13.341], [4.179, 9.656, 7.004], [0.238, 1.226, 6.946], [2.49, 6.693, 13.293], [13.009, 1.337, 13.87]], "Se": [[13.651, 4.909, 3.509], [7.778, 1.961, 13.314], [2.018, 9.595, 11.326], [4.625, 9.648, 2.223], [1.629, 6.057, 1.141], [11.241, 6.345, 8.931], [1.879, 0.519, 1.187], [7.804, 13.222, 3.717], [13.038, 9.877, 5.173], [7.151, 9.272, 13.791], [10.009, 6.424, 0.851], [5.322, 0.857, 2.664], [8.973, 12.818, 9.657], [9.662, 10.22, 1.702], [11.074, 14.114, 1.566], [8.983, 2.322, 2.574], [11.435, 6.598, 5.273], [10.393, 0.091, 10.33], [1.914, 9.811, 4.175], [11.088, 9.975, 9.872], [12.627, 11.078, 13.26], [13.449, 13.507, 9.04], [0.36, 6.842, 8.895], [4.251, 1.069, 11.472], [4.02, 0.747, 7.569], [12.701, 12.483, 2.15], [5.941, 4.672, 11.357], [13.292, 8.282, 1.84], [3.679, 11.193, 9.142], [1.438, 1.964, 9.151], [9.159, 5.601, 9.743], [13.306, 9.652, 9.422], [0.553, 8.904, 5.914], [11.089, 9.223, 13.109], [10.163, 11.421, 8.209], [8.596, 6.752, 2.703], [13.1, 12.085, 5.893], [4.386, 7.6, 9.508], [2.822, 6.135, 6.186], [6.252, 9.996, 11.791], [3.52, 9.704, 0.116], [6.726, 9.664, 7.242], [1.04, 13.929, 12.283], [3.556, 8.119, 3.617], [0.304, 2.994, 0.312], [12.85, 2.682, 3.484], [0.503, 8.242, 12.608], [6.558, 5.73, 7.191], [5.461, 12.699, 9.38], [11.427, 12.931, 12.695], [12.771, 2.841, 7.538], [4.27, 3.504, 14.379], [1.541, 2.926, 5.441], [3.036, 12.963, 1.593], [11.204, 3.219, 14.399], [6.041, 13.05, 14.23], [12.875, 2.094, 11.368], [0.924, 4.928, 6.847], [12.726, 6.101, 12.163], [1.301, 12.492, 8.729], [2.062, 4.624, 11.591], [10.813, 0.295, 5.49], [7.114, 2.322, 5.924], [8.207, 7.686, 10.246], [10.958, 4.512, 12.446], [7.096, 1.527, 9.392], [10.656, 7.755, 7.164], [5.732, 4.479, 3.074], [9.239, 11.792, 4.971], [9.354, 2.041, 9.254], [8.977, 9.714, 3.915], [9.599, 5.45, 4.377]], "Te": [[4.455, 2.744, 5.999], [4.034, 11.943, 5.33], [1.495, 11.201, 0.54], [8.138, 13.946, 13.036], [6.043, 7.115, 0.224], [14.322, 13.209, 3.935], [5.813, 13.556, 6.775], [7.569, 5.427, 13.198], [14.294, 4.924, 10.351], [4.735, 12.092, 12.306]]}}, "structure_as_vasp_had_left_it": {"cubic_cell_side_angstrom": 14.482, "positions_angstrom": {"Ge": [[11.131, 8.517, 0.927], [6.563, 7.665, 8.544], [6.83, 2.453, 3.616], [9.681, 0.235, 3.411], [6.274, 2.301, 11.533], [0.007, 0.614, 10.48]], "Sb": [[0.172, 11.478, 10.845], [4.234, 5.24, 8.23], [11.143, 2.906, 5.486], [3.695, 2.888, 2.353], [13.499, 5.686, 1.01], [2.498, 1.907, 13.351], [4.179, 9.654, 7.024], [0.234, 1.252, 6.91], [2.495, 6.689, 13.247], [13.028, 1.304, 13.84]], "Se": [[13.704, 4.905, 3.5], [7.772, 1.976, 13.342], [2.017, 9.601, 11.296], [4.587, 9.603, 2.195], [1.625, 6.04, 1.089], [11.275, 6.328, 8.952], [1.887, 0.501, 1.186], [7.824, 13.245, 3.713], [13.031, 9.904, 5.16], [7.134, 9.263, 13.833], [9.959, 6.385, 0.915], [5.323, 0.857, 2.699], [8.972, 12.809, 9.761], [9.66, 10.218, 1.69], [11.095, 14.149, 1.559], [8.98, 2.35, 2.575], [11.406, 6.57, 5.267], [10.415, 0.062, 10.405], [1.929, 9.863, 4.198], [11.099, 9.942, 9.823], [12.62, 10.97, 13.24], [13.456, 13.526, 9.025], [0.328, 6.815, 8.882], [4.257, 1.082, 11.456], [4.031, 0.746, 7.574], [12.729, 12.514, 2.13], [5.955, 4.676, 11.349], [13.268, 8.273, 1.826], [3.694, 11.223, 9.143], [1.447, 1.975, 9.126], [9.175, 5.601, 9.74], [13.325, 9.717, 9.332], [0.555, 8.98, 5.931], [11.053, 9.136, 13.092], [10.12, 11.446, 8.246], [8.538, 6.798, 2.746], [13.068, 12.111, 5.881], [4.404, 7.618, 9.513], [2.827, 6.153, 6.212], [6.287, 10.014, 11.821], [3.472, 9.691, 0.09], [6.735, 9.653, 7.221], [1.042, 13.993, 12.287], [3.498, 8.109, 3.609], [0.314, 2.975, 0.265], [12.855, 2.698, 3.504], [0.493, 8.21, 12.528], [6.568, 5.719, 7.2], [5.504, 12.698, 9.36], [11.428, 12.853, 12.77], [12.778, 2.873, 7.536], [4.295, 3.504, 14.395], [1.561, 2.937, 5.423], [3.023, 12.944, 1.608], [11.229, 3.194, 14.413], [6.02, 13.065, 14.269], [12.86, 2.097, 11.345], [0.919, 4.967, 6.883], [12.762, 6.07, 12.159], [1.3, 12.53, 8.731], [2.087, 4.596, 11.569], [10.82, 0.327, 5.494], [7.127, 2.34, 5.945], [8.228, 7.687, 10.247], [10.971, 4.508, 12.48], [7.138, 1.519, 9.403], [10.748, 7.758, 7.182], [5.723, 4.489, 3.093], [9.276, 11.821, 4.955], [9.397, 2.019, 9.299], [8.991, 9.74, 3.917], [9.49, 5.496, 4.447]], "Te": [[4.441, 2.756, 6.012], [4.064, 11.946, 5.333], [1.464, 11.21, 0.532], [8.136, 13.961, 13.106], [6.01, 7.093, 0.22], [14.324, 13.237, 3.94], [5.847, 13.574, 6.778], [7.577, 5.434, 13.2], [14.31, 4.873, 10.342], [4.753, 12.098, 12.318]]}}, "notes_on_the_results": {"why_null": "Values of youngs_modulus_gpa, bulk_modulus_gpa and shear_modulus_gpa that aren't known to be sound are left out."}, "run_times": ["melt and quench on a learned NEP in LAMMPS, and an anneal on PET-MAD-S 1.6, 6 runs (97 to 102 atoms): 1,037 to 1,160 s each on 4 vCPUs (AMD EPYC).", "r²SCAN+rVV10 relaxation in our DFT code, 6 runs (97 to 102 atoms): 96 to 318 s each on 8 vCPUs (AMD EPYC).", "r²SCAN optical spectrum and HSE06 levels in our DFT code, 6 runs (97 to 102 atoms): 132 to 186 s each on 16 vCPUs (AMD EPYC, Intel Xeon)."]}